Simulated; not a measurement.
{"series": "infrared bands: on Si₀.₅Ge₀.₅(100), with OH on each dimer's Si and H on its Ge, on alternate sides of the row: HfL₄ binds at O–H and loses L as HL", "what_changes": "the ligand L", "about": "These values are gathered from the members' own records, and the series may have further members that aren't given here. A pair of members is compared in the methods that have both. The methods disagree on it if two put it in opposite orders, each by more than any stated margin, and it's otherwise too close to tell if one is within that margin. Signs are counted likewise. A percentage is null where the mean size is within the margin. Agreement between methods doesn't show that they're right.", "quantities": [{"quantity": "the harmonic wavenumber of the highest heavy-atom stretch of O on A and M, after the step, in cm⁻¹", "methods_and_checks": ["Plane-wave PAW DFT on slabs in VASP 6.6.1, with each method's force constants at its own minimum, for the atoms around the named group alone. In the quantity's name, M stands for an added group's central atom, A for one of the face's own atoms other than C, N, O or a chalcogen, and Hal for a halogen. A mean is over r²SCAN+rVV10's modes of that motion, by our code's assignment, whatever their phase or intensity, so neither it nor a highest mode need be where a member's band peaks. The other methods' modes are matched to those. Anharmonicity, which these values lack, lowers a stretch of H by about 4%, or more if it's hydrogen-bonded. Against 31 measured bands of groups on semiconductors, r²SCAN+rVV10's wavenumbers (with anharmonicity for stretches of H, and otherwise harmonic) are a median 0.6% off, or 12 cm⁻¹, with 12 too high. 30 are within 6%, and the worst is 7% off. Of 23 differences of 20 cm⁻¹ or more between like bands, 23 have the right sign, and their median error is 30%. That passed our marks, which were a median of 2.5%, nine in ten within 6%, four signs in five, and differences to 50%."], "members": [{"member": "Cl", "note": "Here it's the highest heavy-atom stretch of O on Hf and Si.", "r²SCAN+rVV10": 972.0, "rev-vdW-DF2": 932.0, "PBEsol": 941.0}, {"member": "NMe₂", "note": "Here it's the highest heavy-atom stretch of O on Hf and Si.", "r²SCAN+rVV10": 1015.0, "rev-vdW-DF2": 980.0, "PBEsol": 989.0}], "agreement": {"margin": 10.0, "all methods": {"on_each_member's_sign": {"agree": 2, "disagree": 0}, "on_each_pair's_order": {"agree": 1, "disagree": 0}}, "rev-vdW-DF2 against r²SCAN+rVV10": {"on_each_member's_sign": {"agree": 2, "disagree": 0}, "on_each_pair's_order": {"agree": 1, "disagree": 0}, "mean_difference": -37.5, "mean_absolute_difference_as_percent_of_the_mean_size": 3.8, "mean_absolute_difference_in_changes_between_members_as_percent_of_their_mean_size": 11.6}, "PBEsol against r²SCAN+rVV10": {"on_each_member's_sign": {"agree": 2, "disagree": 0}, "on_each_pair's_order": {"agree": 1, "disagree": 0}, "mean_difference": -28.5, "mean_absolute_difference_as_percent_of_the_mean_size": 2.9, "mean_absolute_difference_in_changes_between_members_as_percent_of_their_mean_size": 11.6}}}]}